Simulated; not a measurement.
{"formula": "CsPbPuI6", "space_group": "P312", "property": "refractive index and optical absorption", "method": {"name": "r²SCAN+rVV10 by independent particles, moved to HSE06's gap, without excitons, local fields, phonons or spin–orbit coupling", "program": "dft", "known_error": "We have no test on magnets, and in our tests on 54 other crystals with direct gaps over 1.2 eV, it missed the refractive index measured below the gap by 3% on average."}, "notes": ["Spin–orbit coupling, which is left out, splits a partly filled f shell, and may change the gap and this spectrum markedly.", "The onsets share the error of HSE06's gap. We have no test on such magnets, and in our tests on four magnetic dioxides of actinides HSE06 missed the measured gap by 0.3 eV on average.", "Coordinates of k are in the reciprocal axes of the conventional cell.", "The remaining notes are on the crystal's structure and ground state.", "A partly filled 5f shell has several states in r²SCAN, and a calculation can end in one that is up to 0.1 eV per atom above the lowest, with another gap and another ranking of the magnetic orders.", "r²SCAN puts the filled 5f levels of plutonium too high and the empty ones too low, so the real gap may be much wider than r²SCAN's, as it was by 1.5 to 2 eV in our tests of three dioxides.", "With spin–orbit coupling a gap in r²SCAN+rVV10 is usually too narrow, so it needn't be nearer the real one than the gap without.", "r²SCAN+rVV10 can choose the wrong magnetic order, or give one to a crystal that really has none."], "caution": "Some of these results are doubtful; see the notes after them.", "values": {"refractive_index_at_long_wavelengths": 1.9, "electronic_permittivity": 3.61, "refractive_index_at_589_nm": 1.96, "refractive_index_at_589_nm_by_polarisation": {"across c": 1.96, "along c": 1.94}, "birefringence_at_long_wavelengths": 0.019, "birefringence_at_589_nm": 0.025, "abbe_number": 22, "onset_of_direct_absorption_at_1_per_μm_eV": 3.03, "onset_above_band_gap_eV": 0.2, "onset_of_direct_absorption_at_10_per_μm_eV": 5.0, "direct_absorption_at_589_nm_per_μm": 0, "efficiency_of_an_ideal_solar_cell_0.5_μm_thick_by_direct_absorption_percent": 1.8}, "structure": {"cell": {"a": 8.206, "c": 7.82}, "sites": [["Cs", "1a", 0, 0, 0], ["Pb", "1d", "1/3", "2/3", 0.5], ["Pu", "1f", "2/3", "1/3", 0.5], ["I", "6l", 0.3896, 0.0106, 0.7387]], "relaxed_in": "r²SCAN+rVV10", "starting_structure": "a calculated one from the Alexandria database"}, "ground_state": {"method": "r²SCAN+rVV10", "program": "dft", "energy_above_hull_meV_per_atom": 44, "magnetic_order": "ferromagnetic", "kind_of_order_is_decided_in_this_method": false}, "notes_on_the_results": {"notes": ["Every transition is moved up by 1.80 eV, which makes the least direct gap 2.85 eV, as in HSE06. That is also its band gap, to within 0.02 eV.", "The transition across r²SCAN+rVV10's least direct gap, at a point near k = (0.2, 0.2, 0.33), is forbidden or nearly so: its Kane energy 2|p|²/m is under 0.01 eV. The first transition at that point whose mean Kane energy is 1 eV or more lies 2.89 eV higher.", "Some polarisation reaches 1 per μm at 3.01 eV, but from 3.10 to 3.41 eV none does, and only at 4.03 eV do they all. By axis, it is first reached at 3.02 eV across c and 3.97 eV along c. In between, the strongest absorption falls back to 0.00 per μm, at 3.29 eV.", "Up to 10 eV, the mean ε₂, smoothed by 0.1 eV, has peaks of 0.37 at 4.1 eV, 6.8 at 6.5 eV and 4.0 at 8.6 eV.", "Sunlight (AM1.5G) offers 2.8 mA/cm² above the band gap of 2.83 eV, of which a film 500 nm thick on a mirror, with no reflection at its front, absorbs 0.8. With only the radiative loss of a perfect absorber with that gap, a film's efficiency would be 1.8%. That is as uncertain as the absorption near the edge.", "The shift exceeds the gap that it corrects, so the strength of the absorption near the edge is uncertain. Where that absorption is strong, the index is uncertain too, even at long wavelengths. In a magnet one shift for all transitions is crude, and those within an ion's own shell, which colour many such crystals, are missing. Its magnetic order, with its orbitals, has less symmetry than the given structure, and so adds to any difference between polarisations. Domains, or warmth, would average that part out. With Pb and Pu, spin–orbit coupling could lower the edge by anything from almost nothing to about 1.2 eV, and no value from this spectrum is corrected for that. If p, d or f levels of Pb, Pu and I form a band edge, spin–orbit coupling mixes them, which can brighten a weak or forbidden transition, though not one that parity forbids, and can shrink the spread between polarisations. r²SCAN+rVV10 misplaces the f levels of Pu, so the transitions from or to them are unreliable.", "The order of its spins splits polarisations that the given structure makes alike, so the spread of the onsets is unsure, and the birefringence may owe something to that order.", "A weaker band lies below the main absorption, and the onset at 1 per μm may be either's.", "The remaining notes are on the crystal's structure and ground state.", "The ground state's moments on plutonium are the spins alone, without the orbital moments that spin–orbit coupling brings. The real moments on plutonium, and their order, may be quite different, or they may vanish.", "The magnetic order is undecided, since the lowest states are too close to rank with confidence. The spins lie 7.9 Å or more apart and hardly couple, so they would be paramagnetic at all but the lowest temperatures.", "A distortion to a lower symmetry strains the crystal by up to 1.3% and shifts atoms by up to 0.05 Å, which is averaged out in the structure that is given."]}, "run_times": {"this_property": ["HSE06 single point with band energies (9 atoms, 3×3×3 k-mesh, bands at 10 k-points, spin-polarised): 15 min on 16 vCPUs (Intel Xeon).", "HSE06 single point with band energies (9 atoms, 3×3×3 k-mesh, bands at 10 k-points, spin-polarised): 7.4 min on 32 vCPUs (Intel Xeon).", "PBEsol+U single point, 2 runs (9 atoms, 6 k-points, spin-polarised): 31 s to 3.9 min each on 4 vCPUs (Intel Xeon).", "PBEsol+U search for the lowest filling of the orbitals (9 atoms, 6 k-points, spin-polarised, light settings): 6.4 min on 4 vCPUs (Intel Xeon).", "r²SCAN+rVV10 single point with independent-particle optics, 2 runs (9 atoms, 90 k-points, spin-polarised): 6.3 min (1 k-point for the optics, 31 empty bands) and 21 min (86 empty bands, k·p interpolation between the k-points) on 16 vCPUs (Intel Xeon).", "Together these used 16 vCPU-hours."]}}